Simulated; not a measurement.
{"formula": "KHF2", "space_group": "I4/mcm", "property": "point defect", "of": {"defect": "Pm on K's site"}, "method": {"name": "HSE06 supercell at one k-point, with the atoms held where r²SCAN left them after a search in PBEsol, and corrected for its size, with the 4f electrons of Pm held in the core, as many as Pm³⁺ has", "program": "VASP 6.6.1, with our DFT code for the band gap and the permittivities, and pydefect 0.10.1 for the correction", "known_error": "This sort of defect wasn't checked systematically, but donors' levels deeper than 0.1 eV were 0.3 eV from measured ones on average, and anion vacancies' 0.5 eV; any level at which the 4f shell of Pm gains or loses an electron is missing, and so is any charge that needs one."}, "notes": ["Charges from +2 to −2 were calculated, in a supercell of 64 atoms whose images lie 10.4 Å apart. There, at one mean-value k-point, away from Γ, VASP relaxed 22 defect structures with PBEsol, and then, with r²SCAN, the best at each charge that the defect held. A relaxation stops, often at its first step in the second functional, once it is predicted to gain under 4 meV more in the first or 8 meV in the second, and that gain is counted. One that runs out of steps may have up to 50 meV left. The size correction (after Kumagai and Oba) uses a static permittivity of 4.5 to 6.9 by axis.", "The 4f electrons of Pm are held in the core, so any band edge, level or trapping that they would bring is left out.", "Only the nearest neighbours are listed, so longer bonds may be left out.", "The remaining notes are on the crystal's structure and ground state.", "The gap of a halide in r²SCAN is typically 25 to 35% too narrow, by our tests."], "caution": "Some of these results are doubtful; see the notes after them.", "values": {"host_band_gap_eV": 9.4, "stable_charges": [2, 0], "transition_levels": [{"charges": "+2/0", "above_valence_band_eV": 7.41, "below_conduction_band_eV": 1.98}]}, "structure": {"cell": {"a": 5.615, "c": 6.731}, "sites": [["K", "4a", 0, 0, 0.25], ["H", "4d", 0, 0.5, 0], ["F", "8h", 0.1434, 0.6434, 0]], "relaxed_in": "r²SCAN", "starting_structure": "a measured one from the Crystallography Open Database"}, "ground_state": {"method": "r²SCAN", "program": "our DFT code", "energy_above_hull_meV_per_atom": 0, "magnetic_order": "none"}, "notes_on_the_results": {"notes": ["VASP then ran HSE06 on four of the defect's structures and on the perfect cell, with the atoms held. Those are the states that were stable in r²SCAN or might become so, and the hybrid hasn't tested any other charge. The valence-band top is the perfect cell's highest level, moved by r²SCAN's step from its k-point to the true top, and the gap of 9.4 eV is HSE06's by our DFT code.", "As the Fermi level rises through the gap, the defect's charge goes from +2 to 0. (+2/0) lies 7.41 eV above the valence-band top and 1.98 eV below the conduction-band bottom. It takes more than one electron at once (negative U), and there the charge +1 lies 0.91 eV higher. No negative state was found to be stable in the gap (though the crossing (0/−1) lies only 0.05 eV inside the conduction band).", "Counting from the valence-band top, the study from r²SCAN's energies, in the same gap, has (+2/0) at 7.29 eV; (0/−1) at 9.34 eV.", "At a charge of +2, it has 8 F at 2.35 to 2.40 Å and 8 H at 3.16 to 3.20 Å, where K had 8 F at 2.74 Å and 8 H at 3.27 Å. At a charge of 0, it has 8 F at 2.15 to 2.42 Å and 7 H at 3.13 to 3.26 Å, where K had 8 F at 2.74 Å and 8 H at 3.27 Å (of which 1 H is now 4.26 Å away), and one H atom has moved 1.7 Å off its site.", "HSE06 often makes so wide a gap too narrow, by a few tenths of an eV or, in the widest, by over 2 eV, so levels may lie further from one edge or both than is given, and one just inside the true gap may be missed."]}, "run_times": {"this_property": ["Our DFT code, r²SCAN single point (8 atoms, 5×5×5 k-mesh): 5 s on 4 vCPUs (AMD EPYC).", "Our DFT code, HSE06 single point with band energies, 2 runs (8 atoms, 75 k-points): 11 s (bands at 1 k-point) and 13 s (bands at 2 k-points) on 16 vCPUs (AMD EPYC).", "Our DFT code, r²SCAN single point with band energies (8 atoms, 6×6×6 k-mesh, bands at 4 k-points): 6 s on 4 vCPUs (AMD EPYC).", "Our DFT code, r²SCAN DFPT Γ-point phonons, permittivity and Born charges with their ground state (8 atoms, 5×5×5 k-mesh, further k-points of its own for the field's response): 14 s on 16 vCPUs (AMD EPYC).", "pydefect, finite-size charge corrections, 24 runs: 2 to 3 s each on 4 vCPUs, summing to 59 s.", "Its runs, timed or not, include those on the perfect crystal, and the semilocal search for the defect's structures."]}}